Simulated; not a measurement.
{"formula": "CaAg2SnSe4", "space_group": "I222", "property": "large polarons", "method": {"name": "r²SCAN+rVV10, by Fröhlich's model and Feynman's solution of it, from the band masses, the Born charges and the vibrations at Γ, with the response to a field in r²SCAN", "program": "dft", "known_error": "In our tests on six simple semiconductors and halides, the electrons' coupling lay within 20% of the value that follows from measurements in five (listed by Devreese, arXiv:cond-mat/0004497) and was half of it in CuCl (whose measured phonon we took from memory), and holes, edges of d or f bands and compounds of Pb, Bi or Po weren't tested."}, "notes": ["Spin–orbit coupling is left out. Where an edge is made of the levels of Sn or Se, other than s levels, it can change that carrier's mass severalfold, and the other values change with the mass.", "Masses are in electron masses, at the polar phonons' energy from each band edge, and α is the Fröhlich coupling. The model leaves out short-range forces, which can trap a carrier whatever its α.", "Here k is in the reciprocal vectors of the cell that is given.", "The remaining notes are on the crystal's structure and ground state.", "r²SCAN+rVV10 puts Cu's and Ag's filled d levels too high, so such a compound's gap is typically 0.6 to 1.1 eV too narrow, and can close."], "caution": "Some of these results are doubtful; see the notes after them.", "structure": {"cell": {"a": 7.154, "b": 7.429, "c": 7.817}, "sites": [["Ag", "4g", 0, 0.3013, 0], ["Ca", "2b", 0.5, 0, 0], ["Sn", "2c", 0, 0, 0.5], ["Se", "8k", 0.2029, 0.2037, 0.683]], "relaxed_in": "r²SCAN+rVV10", "starting_structure": "a calculated one from the Open Quantum Materials Database"}, "values": {"electron_frohlich_coupling": 1.08, "electron_polaron_binding_meV": 19, "electron_polaron_mass_m_e": 0.35, "hole_frohlich_coupling": 1.21, "hole_polaron_binding_meV": 21, "hole_polaron_mass_m_e": 0.45, "mean_longitudinal_polar_phonon_meV": 17}, "ground_state": {"method": "r²SCAN+rVV10", "program": "dft", "energy_above_hull_meV_per_atom": 69, "magnetic_order": "none"}, "notes_on_the_results": {"notes": ["ε∞ is 7.57 and ε₀ is 15.2, and 1/ε∞ − 1/ε₀, as a mean over directions, is 0.0658. The longitudinal polar modes that screen most lie between 7 and 31 meV. One mean stands for them only roughly.", "Electrons, at Γ: the conductivity mass is 0.29, and α uses ⟨√m⟩² = 0.30. Summed over the polar modes, α is 1.08, and with a mean phonon of 17 meV the length √(ħ/2mω) is 27.3 Å. The polaron is bound by 18.6 meV, and its mass is 0.35.", "Holes, at the zone-boundary point k = (0, 0, 1): the conductivity mass is 0.35, and α uses ⟨√m⟩² = 0.39. Summed over the polar modes, α is 1.21, and with a mean phonon of 17 meV the length √(ħ/2mω) is 23.6 Å. The polaron is bound by 21.2 meV, and its mass is 0.45. With the band's anisotropy, the coupling is taken to add to the polaron's mass as α = 1.43 would in a round band. By direction and band, the masses run from about 0.20 to 1.1 or more, so one mass stands for them only roughly.", "With so narrow a calculated gap, ε∞ and a light band's mass can be far off, and the polarons' values with them."]}, "run_times": {"this_property": ["r²SCAN+rVV10 finite-difference Γ-point phonons with their ground state (8 atoms, 192 k-points): 1.7 min on 16 vCPUs (Intel Xeon).", "r²SCAN DFPT permittivity and Born charges with their ground state (8 atoms, 192 k-points, further k-points of its own for the field's response): 33 s on 16 vCPUs (Intel Xeon).", "r²SCAN+rVV10 single point with band energies, 2 runs (8 atoms, 108 k-points, bands at 56 k-points): 19 s each on 4 vCPUs (Intel Xeon).", "Together these used 39 vCPU-minutes."]}}